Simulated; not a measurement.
{"material": "amorphous Nb₆₉Ta₁₈Ti₁₃ oxide", "nominal_atomic_percent": {"Nb": 20.09, "O": 70.89, "Ta": 5.24, "Ti": 3.78}, "how_its_cells_were_made": "The learned potential PET-MAD-S 1.6 cooled 6 melts of about 101 atoms (starting temperature 3300 to 3700 K) at 72 to 81 K/ps, with its pressure corrected to DFT's, to 45% of their starting temperature, and then to 300 K in a few ps. VASP, in r²SCAN+rVV10 without spin, then relaxed each glass's atoms and volume at 0 K. Springs kept the hot anions from pairing. So fast a quench leaves more disorder than a real glass has, and the composition may really crystallise or unmix.", "cell": "Number 6 of 6. One cell's values scatter about the glass's.", "atoms_in_the_cell": {"Nb": 19, "O": 68, "Ta": 5, "Ti": 4}, "structure": {"method": "A learned potential's quench, last relaxed in r²SCAN+rVV10 by our DFT code.", "cubic_cell_side_angstrom": 10.821, "positions_angstrom": {"Nb": [[1.95, 0.8, 3.84], [4.13, 6.81, 8.37], [5.14, 2.27, 3.3], [1.61, 3.24, 2.21], [5.45, 4.82, 5.24], [5.81, 10.34, 0.85], [2.92, 10.06, 9.51], [1.8, 6.41, 2.28], [8.46, 7.24, 3.11], [1.08, 0.34, 6.88], [3.94, 9.91, 6.36], [0.83, 5.93, 7.79], [4.17, 4.79, 0.78], [9.75, 2.45, 0.61], [0.67, 8.7, 4.24], [7.97, 4.96, 0.21], [8.33, 1.2, 5.06], [6.06, 2.55, 10.46], [1.13, 2.64, 9.15]], "O": [[8.71, 6.36, 4.63], [9.32, 8.95, 3.71], [9.96, 0.54, 0.79], [1.18, 9.55, 10.43], [2.59, 6.23, 7.33], [2.53, 7.91, 3.45], [2.23, 9.91, 5.1], [1.91, 1.3, 2.04], [8.38, 5.82, 1.89], [0.6, 10.12, 2.98], [8.09, 6.55, 10.1], [9.18, 0.9, 3.42], [0.66, 4.54, 8.94], [4.52, 2.99, 5.23], [4.86, 9.2, 1.96], [6.0, 4.01, 3.61], [7.48, 10.26, 1.83], [3.87, 6.42, 1.96], [4.61, 4.63, 7.04], [2.93, 1.19, 6.51], [4.64, 6.38, 4.64], [4.27, 3.07, 10.6], [8.94, 4.43, 7.75], [10.36, 10.54, 7.79], [1.05, 2.67, 0.19], [9.67, 4.4, 0.03], [2.7, 3.29, 8.22], [7.79, 1.5, 7.39], [6.47, 0.7, 10.03], [8.51, 10.27, 5.79], [0.35, 0.65, 5.21], [6.62, 7.59, 3.15], [4.32, 8.21, 6.95], [6.02, 6.92, 8.42], [6.03, 4.57, 0.96], [9.18, 2.71, 5.68], [7.06, 5.09, 6.03], [0.19, 7.15, 3.28], [6.38, 8.9, 10.5], [4.06, 5.65, 9.93], [7.02, 3.85, 9.57], [2.16, 4.77, 0.99], [7.26, 9.62, 7.94], [1.69, 2.6, 4.12], [4.7, 9.17, 4.66], [0.31, 7.35, 8.84], [9.18, 8.85, 9.39], [3.41, 8.14, 9.44], [3.89, 0.92, 3.79], [8.51, 7.4, 7.33], [10.63, 5.74, 6.27], [5.49, 0.31, 6.31], [10.71, 8.61, 5.96], [5.35, 2.17, 8.36], [3.97, 10.67, 0.06], [9.92, 2.27, 9.43], [2.22, 9.68, 7.55], [1.9, 0.87, 9.01], [7.9, 2.69, 0.8], [3.77, 3.37, 2.35], [6.7, 1.53, 4.27], [10.51, 3.11, 2.23], [0.34, 2.2, 7.35], [0.85, 6.98, 0.72], [9.51, 8.52, 1.22], [4.47, 10.4, 8.34], [5.66, 1.48, 1.56], [1.54, 4.94, 3.33]], "Ta": [[10.71, 8.28, 10.5], [4.07, 2.74, 7.13], [4.64, 7.88, 3.39], [7.37, 8.08, 9.13], [9.33, 10.26, 2.2]], "Ti": [[6.3, 0.42, 7.94], [9.27, 9.27, 7.09], [8.73, 5.81, 6.48], [9.23, 2.68, 7.59]]}}, "density": {"method": "The volume that VASP's r²SCAN+rVV10 gave after the learned potential's quench.", "known_error": "It was 4% from the measured density (root mean square) in 45 oxide glasses and dense films.", "g_per_cm3": 5.18}, "thermal_conductivity": {"method": "Calculated by the harmonic theory of Allen and Feldman, in r²SCAN+rVV10 without spin, by our plane-wave PAW DFT code. That relaxed the cell's atoms again at its volume, to 0.003 eV/Å, and found its force constants by perturbation theory, at 500 eV and Γ. They were interpolated to 4×4×4 wavevectors, with the long-ranged forces of the Born charges. A mode's diffusivity sums its couplings to the others by the heat flux, and we gave that sum's delta function a Gaussian's standard deviation of 1.2 meV, which is four spacings of the lower half of the modes. The modes have Bose–Einstein statistics, and the structure is frozen at every temperature. Anharmonicity, the long free paths of sound waves, any electrons' heat and a film's interfaces are left out.", "known_error": "It usually reads low, and it failed its check on films. For about 55 bulk oxide glasses at room temperature, it gave a median 0.8 of the measured value, and 0.65 to 1.1 for eight in ten. About a quarter of those were measured as diffusivities, which we multiplied by our own heat capacities. For 19 oxide and nitride films the median was 0.8 too, but that range was 0.5 to 1.6, and it predicted the changes between one laboratory's films no better than assuming none. In–Zn and In–Ga–Zn oxides read 0.45 to 0.75, and no oxide of Hf or Zr could be checked. Other temperatures are nearly unchecked, and the cold values can be much lower still, as Si₃N₄'s was at 100 K.", "at_300_k_w_per_m_k": 0.876, "along_x_y_and_z_at_300_k_w_per_m_k": [0.878, 0.935, 0.814], "by_temperature_w_per_m_k": {"100 K": 0.442, "150 K": 0.611, "200 K": 0.729, "250 K": 0.814, "300 K": 0.876, "400 K": 0.956, "500 K": 1.0, "600 K": 1.03}}, "dielectric_response": {"method": "Perturbation theory in r²SCAN+rVV10 by our DFT code, on a shifted 2×2×2 mesh, with the ions' part from the harmonic modes at Γ. One soft mode can dominate that part in a cell.", "known_error": "These weren't themselves checked against measurements. In 356 oxide cells both constants were a median 2% above those of a method in VASP, whose static constant erred by about 25% against measured oxides. That one was 1.6 to 1.8 times too high for five of nine films with much La or Zr, and only 0.4 to 0.6 of the four highest measured constants, those of Nb₂O₅, SrTa₂O₆, LaLuO₃ and a bismuth borate.", "electronic_dielectric_constant": 5.02, "static_dielectric_constant": 36.5, "mean_born_charges_e": {"Nb": 6.43, "O": -2.65, "Ta": 7.01, "Ti": 5.72}}, "run_times": ["r²SCAN+rVV10 relaxation, perturbation theory with a field and Allen–Feldman sums in our DFT code (96 atoms): 487 s on 16 vCPUs (AMD EPYC)."]}